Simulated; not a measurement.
{"series": "recombinative desorption, as the site changes (reaction: F* + H* → HF(g); crystal: Ge; face: (001)-2×1; cover of the other sites: H; site's atoms: Ge and Sn)", "what_changes": "the site", "about": "These values are gathered from the members' own records, and the series may have further members that aren't given here. A pair of members is compared in the methods that have both. The methods disagree on it if two put it in opposite orders, each by more than any stated margin, and it's otherwise too close to tell if one is within that margin. Signs are counted likewise. A percentage is null where the mean size is within the margin. Agreement between methods doesn't show that they're right.", "quantities": [{"quantity": "the barrier from the lowest earlier minimum on the surface to the saddle, in eV", "methods_and_checks": ["Plane-wave PAW DFT on slabs in the DFT code, with no zero-point terms. A learned potential proposed the structures, r²SCAN+rVV10 converged them, and any other method is a single point on those. This sort of step missed our check against measurements. Against 6 measured barriers to the desorption of H₂ from Si, Ge and diamond, and of HCl and HBr from Ge, with zero-point terms added and the lowest of our mechanisms for each, r²SCAN+rVV10 was off by 0.33 eV on average (15% of their mean size), and too high in 4. On the same structures the error was 0.34 eV (15%) in HSE06-D3(BJ), 0.43 eV (19%) in rev-vdW-DF2, 0.49 eV (21%) in RPBE. Of 8 differences over 0.3 eV between those cases, r²SCAN+rVV10 had the right sign in 8, and was off by 0.63 eV (39%) on average. Most of the references rest on desorption peaks with an assumed prefactor, and are uncertain by about 15%. The largest misses, on diamond, are each for one mechanism. RPBE has no dispersion term, so can put a state that dispersion binds, as it does a large adsorbed molecule, far too high. The methods' agreement is therefore also counted without it. A value “on a cluster” is a hybrid's on the slab, corrected to the named method on a cluster that is cut from it, and so isn't independent of that hybrid's."], "members": [{"member": "at facing atoms of two dimer rows (Ge–F and Sn–H)", "note": "Its own record lists a doubt.", "r²SCAN+rVV10": 1.84, "HSE06-D3(BJ)": 1.92, "rev-vdW-DF2": 1.47, "RPBE": 1.58, "ωB97M-V on a cluster": 2.12}, {"member": "at neighbouring atoms of two dimers in one row (Ge–F and Sn–H)", "r²SCAN+rVV10": 1.58, "HSE06-D3(BJ)": 1.68, "rev-vdW-DF2": 1.3, "RPBE": 1.4, "ωB97M-V on a cluster": 1.84}, {"member": "at the two atoms of one dimer (Ge–F and Sn–H)", "r²SCAN+rVV10": 1.67, "HSE06-D3(BJ)": 1.76, "rev-vdW-DF2": 1.43, "RPBE": 1.53, "ωB97M-V on a cluster": 1.93}], "agreement": {"margin": 0.03, "all methods but RPBE and ωB97M-V on a cluster": {"on_each_member's_sign": {"agree": 3, "disagree": 0}, "on_each_pair's_order": {"agree": 3, "disagree": 0}}, "all methods": {"on_each_member's_sign": {"agree": 3, "disagree": 0}, "on_each_pair's_order": {"agree": 3, "disagree": 0}}, "HSE06-D3(BJ) against r²SCAN+rVV10": {"on_each_member's_sign": {"agree": 3, "disagree": 0}, "on_each_pair's_order": {"agree": 3, "disagree": 0}, "mean_difference": 0.09, "mean_absolute_difference_as_percent_of_the_mean_size": 5.3, "mean_absolute_difference_in_changes_between_members_as_percent_of_their_mean_size": 7.7}, "rev-vdW-DF2 against r²SCAN+rVV10": {"on_each_member's_sign": {"agree": 3, "disagree": 0}, "on_each_pair's_order": {"agree": 3, "disagree": 0}, "mean_difference": -0.297, "mean_absolute_difference_as_percent_of_the_mean_size": 17.5, "mean_absolute_difference_in_changes_between_members_as_percent_of_their_mean_size": 50.0}, "RPBE against r²SCAN+rVV10": {"on_each_member's_sign": {"agree": 3, "disagree": 0}, "on_each_pair's_order": {"agree": 3, "disagree": 0}, "mean_difference": -0.193, "mean_absolute_difference_as_percent_of_the_mean_size": 11.4, "mean_absolute_difference_in_changes_between_members_as_percent_of_their_mean_size": 46.2}, "ωB97M-V on a cluster against r²SCAN+rVV10": {"on_each_member's_sign": {"agree": 3, "disagree": 0}, "on_each_pair's_order": {"agree": 3, "disagree": 0}, "mean_difference": 0.267, "mean_absolute_difference_as_percent_of_the_mean_size": 15.7, "mean_absolute_difference_in_changes_between_members_as_percent_of_their_mean_size": 7.7}}}, {"quantity": "the largest rise on the whole way from the reactants to the products, any desorption included, in eV", "methods_and_checks": ["Plane-wave PAW DFT on slabs in the DFT code, with no zero-point terms. A learned potential proposed the structures, r²SCAN+rVV10 converged them, and any other method is a single point on those. This sort of step missed our check against measurements. Against 6 measured barriers to the desorption of H₂ from Si, Ge and diamond, and of HCl and HBr from Ge, with zero-point terms added and the lowest of our mechanisms for each, r²SCAN+rVV10 was off by 0.33 eV on average (15% of their mean size), and too high in 4. On the same structures the error was 0.34 eV (15%) in HSE06-D3(BJ), 0.43 eV (19%) in rev-vdW-DF2, 0.49 eV (21%) in RPBE. Of 8 differences over 0.3 eV between those cases, r²SCAN+rVV10 had the right sign in 8, and was off by 0.63 eV (39%) on average. Most of the references rest on desorption peaks with an assumed prefactor, and are uncertain by about 15%. The largest misses, on diamond, are each for one mechanism. RPBE has no dispersion term, so can put a state that dispersion binds, as it does a large adsorbed molecule, far too high. The methods' agreement is therefore also counted without it. A value “on a cluster” is a hybrid's on the slab, corrected to the named method on a cluster that is cut from it, and so isn't independent of that hybrid's."], "members": [{"member": "at facing atoms of two dimer rows (Ge–F and Sn–H)", "note": "Its own record lists a doubt.", "r²SCAN+rVV10": 1.84, "HSE06-D3(BJ)": 1.92, "rev-vdW-DF2": 1.54, "RPBE": 1.58, "ωB97M-V on a cluster": 2.12}, {"member": "at neighbouring atoms of two dimers in one row (Ge–F and Sn–H)", "r²SCAN+rVV10": 1.62, "HSE06-D3(BJ)": 1.68, "rev-vdW-DF2": 1.3, "RPBE": 1.4, "ωB97M-V on a cluster": 1.84}, {"member": "at the two atoms of one dimer (Ge–F and Sn–H)", "r²SCAN+rVV10": 1.67, "HSE06-D3(BJ)": 1.76, "rev-vdW-DF2": 1.43, "RPBE": 1.53, "ωB97M-V on a cluster": 1.93}], "agreement": {"margin": 0.03, "all methods but RPBE and ωB97M-V on a cluster": {"on_each_member's_sign": {"agree": 3, "disagree": 0}, "on_each_pair's_order": {"agree": 3, "disagree": 0}}, "all methods": {"on_each_member's_sign": {"agree": 3, "disagree": 0}, "on_each_pair's_order": {"agree": 3, "disagree": 0}}, "HSE06-D3(BJ) against r²SCAN+rVV10": {"on_each_member's_sign": {"agree": 3, "disagree": 0}, "on_each_pair's_order": {"agree": 3, "disagree": 0}, "mean_difference": 0.0767, "mean_absolute_difference_as_percent_of_the_mean_size": 4.5, "mean_absolute_difference_in_changes_between_members_as_percent_of_their_mean_size": 13.6}, "rev-vdW-DF2 against r²SCAN+rVV10": {"on_each_member's_sign": {"agree": 3, "disagree": 0}, "on_each_pair's_order": {"agree": 3, "disagree": 0}, "mean_difference": -0.287, "mean_absolute_difference_as_percent_of_the_mean_size": 16.8, "mean_absolute_difference_in_changes_between_members_as_percent_of_their_mean_size": 36.4}, "RPBE against r²SCAN+rVV10": {"on_each_member's_sign": {"agree": 3, "disagree": 0}, "on_each_pair's_order": {"agree": 3, "disagree": 0}, "mean_difference": -0.207, "mean_absolute_difference_as_percent_of_the_mean_size": 12.1, "mean_absolute_difference_in_changes_between_members_as_percent_of_their_mean_size": 54.5}, "ωB97M-V on a cluster against r²SCAN+rVV10": {"on_each_member's_sign": {"agree": 3, "disagree": 0}, "on_each_pair's_order": {"agree": 3, "disagree": 0}, "mean_difference": 0.253, "mean_absolute_difference_as_percent_of_the_mean_size": 14.8, "mean_absolute_difference_in_changes_between_members_as_percent_of_their_mean_size": 27.3}}}, {"quantity": "the reaction energy, in eV", "methods_and_checks": ["Plane-wave PAW DFT on slabs in the DFT code, with no zero-point terms. A learned potential proposed the structures, r²SCAN+rVV10 converged them, and any other method is a single point on those. This sort of step missed our check against measurements. Against 6 measured barriers to the desorption of H₂ from Si, Ge and diamond, and of HCl and HBr from Ge, with zero-point terms added and the lowest of our mechanisms for each, r²SCAN+rVV10 was off by 0.33 eV on average (15% of their mean size), and too high in 4. On the same structures the error was 0.34 eV (15%) in HSE06-D3(BJ), 0.43 eV (19%) in rev-vdW-DF2, 0.49 eV (21%) in RPBE. Of 8 differences over 0.3 eV between those cases, r²SCAN+rVV10 had the right sign in 8, and was off by 0.63 eV (39%) on average. Most of the references rest on desorption peaks with an assumed prefactor, and are uncertain by about 15%. The largest misses, on diamond, are each for one mechanism. RPBE has no dispersion term, so can put a state that dispersion binds, as it does a large adsorbed molecule, far too high. The methods' agreement is therefore also counted without it. A value “on a cluster” is a hybrid's on the slab, corrected to the named method on a cluster that is cut from it, and so isn't independent of that hybrid's."], "members": [{"member": "at facing atoms of two dimer rows (Ge–F and Sn–H)", "note": "Its own record lists a doubt.", "r²SCAN+rVV10": 1.74, "HSE06-D3(BJ)": 1.64, "rev-vdW-DF2": 1.54, "RPBE": 1.33}, {"member": "at neighbouring atoms of two dimers in one row (Ge–F and Sn–H)", "r²SCAN+rVV10": 1.62, "HSE06-D3(BJ)": 1.48, "rev-vdW-DF2": 1.18, "RPBE": 1.0, "ωB97M-V on a cluster": 1.7}, {"member": "at the two atoms of one dimer (Ge–F and Sn–H)", "r²SCAN+rVV10": 1.4, "HSE06-D3(BJ)": 1.23, "rev-vdW-DF2": 1.0, "RPBE": 0.8, "ωB97M-V on a cluster": 1.43}], "agreement": {"margin": 0.03, "all methods but RPBE and ωB97M-V on a cluster": {"on_each_member's_sign": {"agree": 3, "disagree": 0}, "on_each_pair's_order": {"agree": 3, "disagree": 0}}, "all methods": {"on_each_member's_sign": {"agree": 3, "disagree": 0}, "on_each_pair's_order": {"agree": 3, "disagree": 0}}, "HSE06-D3(BJ) against r²SCAN+rVV10": {"on_each_member's_sign": {"agree": 3, "disagree": 0}, "on_each_pair's_order": {"agree": 3, "disagree": 0}, "mean_difference": -0.137, "mean_absolute_difference_as_percent_of_the_mean_size": 8.6, "mean_absolute_difference_in_changes_between_members_as_percent_of_their_mean_size": 20.6}, "rev-vdW-DF2 against r²SCAN+rVV10": {"on_each_member's_sign": {"agree": 3, "disagree": 0}, "on_each_pair's_order": {"agree": 3, "disagree": 0}, "mean_difference": -0.347, "mean_absolute_difference_as_percent_of_the_mean_size": 21.8, "mean_absolute_difference_in_changes_between_members_as_percent_of_their_mean_size": 70.6}, "RPBE against r²SCAN+rVV10": {"on_each_member's_sign": {"agree": 3, "disagree": 0}, "on_each_pair's_order": {"agree": 3, "disagree": 0}, "mean_difference": -0.543, "mean_absolute_difference_as_percent_of_the_mean_size": 34.2, "mean_absolute_difference_in_changes_between_members_as_percent_of_their_mean_size": 61.8}, "ωB97M-V on a cluster against r²SCAN+rVV10": {"on_each_member's_sign": {"agree": 2, "disagree": 0}, "on_each_pair's_order": {"agree": 1, "disagree": 0}, "mean_difference": 0.055, "mean_absolute_difference_as_percent_of_the_mean_size": 3.6, "mean_absolute_difference_in_changes_between_members_as_percent_of_their_mean_size": 22.7}}}]}